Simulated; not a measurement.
{"formula": "Sr2TbCu2GaO7", "space_group": "Ima2", "property": "orbital make-up of the electronic states", "method": {"name": "r²SCAN+U (U = 3 eV on Cu), with Löwdin's projections of the states", "program": "our DFT code", "known_error": "In our tests on eleven compounds of Cr to Ni, VASP's U, which acts on other orbitals than our DFT code's, gave the d states 1 to 9 points more of the valence edge, in one made the lowest empty state another band's, and moved the d states' centre up by up to 0.4 eV and the anion's p down by up to 0.6 in the five where those were compared, while another choice of orbitals often changes a share by 10 to 60% of itself."}, "notes": ["Our DFT code projects the states on free atoms' orbitals, made orthogonal by Löwdin's method, and our own script averages over energy, so counts and shares are approximate.", "A shell's centre is the mean energy of the middle 80% of its filled states, over all its element's atoms, and its marks are the means around their 10% and 90% points. Its count includes its share of the bonds, so a formally empty shell has one too.", "What a shell has below the lowest energy that is counted, as in the 2s bands of N, O and F, is left out, so its count can be short.", "Energies are from the valence-band top, and states are counted down to −12 eV, or −17 for Ga 4s. A shell may have gaps between its marks, so its centre is a mean and needn't be a level. Weight in a distant band can pull a mark far out, and the centre too.", "The U lowers the filled states of the shell that it acts on and raises the empty ones, so these figures depend on its size.", "The shares of the highest filled and the lowest empty state are means over any states that are degenerate with them. Those within 0.3 eV can differ, since a flatter band nearby can outweigh that state.", "The rest of the states lies in shells that aren't named, such as most elements' outer s, or in no orbital, as between the atoms. Most metals' empty p shells aren't projected on, so their neighbours' counts and shares take in part of that weight.", "The empty d shell of Sr is projected on for the shares, and not for the counts.", "The d shells of Sr and Tb are wide enough to take in part of the neighbours' states, so their weight in the filled states can be too high.", "The remaining notes are on the crystal's structure and ground state.", "Tb is calculated as trivalent, with its 4f electrons held in the core, so their moment and levels are left out. Its PAW file is pslibrary's, regenerated with an added f projector that was set by agreement with VASP.", "Tb's filled 4f level can really lie above the anions' bands, and narrow the gap greatly.", "In our tests on ten oxides and oxychlorides of divalent Cu, the gap in r²SCAN with a U missed measured ones by 0.4 eV on average, and was from 1.0 too narrow to 0.4 too wide.", "r²SCAN+U can choose the wrong magnetic order, or give one to a crystal that really has none."], "caution": "The crystal's structure or ground state is in some doubt; see the notes after the results.", "structure": {"cell": {"a": 22.845, "b": 5.484, "c": 5.39}, "sites": [["Sr", "8c", 0.1508, 0.0158, 0], ["Tb", "4a", 0, 0, 0.0029], ["Cu", "8c", 0.0729, 0.5007, 0.0033], ["Ga", "4b", 0.25, 0.5703, 0.9612], ["O", "4b", 0.25, 0.619, 0.6127], ["O", "8c", 0.0623, 0.2464, 0.25], ["O", "8c", 0.0647, 0.7528, 0.7563], ["O", "8c", 0.1762, 0.0433, 0.5257]], "relaxed_in": "r²SCAN+U (U = 3 eV on Cu)", "starting_structure": "a calculated one from the Materials Project"}, "values": {"filled_shells": {"Tb 5d": {"electrons_per_atom": 1.2, "centre_eV": -3.42, "lower_mark_eV": -5.6, "upper_mark_eV": -1.5}, "Cu 3d": {"electrons_per_atom": 9.2, "centre_eV": -3.75, "lower_mark_eV": -5.6, "upper_mark_eV": -1.4}, "Ga 4s": {"electrons_per_atom": 0.5, "centre_eV": -5.62, "lower_mark_eV": -7.5, "upper_mark_eV": -3.6}, "Ga 4p": {"electrons_per_atom": 0.8, "centre_eV": -3.25, "lower_mark_eV": -4.6, "upper_mark_eV": -1.7}, "O 2p": {"electrons_per_atom": 5.1, "centre_eV": -2.48, "lower_mark_eV": -5.3, "upper_mark_eV": -1.0}}, "shares_within_0.3_eV_of_the_valence_band_top_percent": {"O 2p": 70, "Cu 3d": 25, "Tb 5d": 1, "the rest": 4}, "shares_within_0.3_eV_of_the_conduction_band_bottom_percent": {"Cu 3d": 67, "O 2p": 19, "Tb 5d": 1, "the rest": 14}, "shares_of_the_highest_filled_state_percent": {"O 2p": 73, "Cu 3d": 23, "Tb 5d": 1, "the rest": 3}, "shares_of_the_lowest_empty_state_percent": {"Cu 3d": 70, "O 2p": 14, "Tb 5d": 1, "the rest": 15}}, "ground_state": {"method": "r²SCAN+U", "program": "our DFT code", "energy_above_hull_meV_per_atom": 0, "magnetic_order_without_4f_moments": "antiferromagnetic"}, "notes_on_the_results": {"notes": ["The remaining notes are on the crystal's structure and ground state.", "The electrons with a U may settle in several states, and this is the lowest that a search found in this cell."]}, "run_times": {"this_property": ["Our DFT code, r²SCAN+U single point with density of states, 2 runs (26 atoms, 5×5×5 k-mesh, 11×11×11 k-mesh for the density of states, spin-polarised): 11 to 14 min each on 16 vCPUs (AMD EPYC).", "Of these, the runs added for the analysis of the shells (methods run: r²SCAN+U) used 2.9 vCPU-hours.", "Of these, the runs added for the analysis of the band edges (methods run: r²SCAN+U) used 3.6 vCPU-hours.", "A calculation may also rest on runs that weren't added for it."]}}